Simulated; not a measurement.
{"formula": "PtAs2", "space_group": "Pa-3", "property": "point defect", "of": {"defect": "Sn on As's site"}, "method": {"name": "DD-RSH-CAM supercell at one k-point, with the atoms held where r²SCAN left them after a search in PBEsol, and corrected for its size", "program": "VASP 6.6.1, with our DFT code for the band gap and the permittivities, and pydefect 0.10.1 for the correction", "known_error": "Four deep acceptors' levels were 0.4 to 1.2 eV deeper than measured."}, "notes": ["Charges from +1 to −1 were calculated, in a supercell of 48 atoms whose images lie 10.4 Å apart. There, at one mean-value k-point, away from Γ, VASP relaxed eight defect structures with PBEsol, and then, with r²SCAN, the best at each charge that the defect held. A relaxation stops, often at its first step in the second functional, once it is predicted to gain under 4 meV more in the first or 8 meV in the second, and that gain is counted. One that runs out of steps may have up to 50 meV left. The size correction (after Kumagai and Oba) uses a static permittivity of 27.", "This method can miss carriers that trap themselves on low-spin Co in its oxides, so it may miss one on Pt here, and a shallow level may in truth be deep.", "Only the nearest neighbours are listed, so longer bonds may be left out.", "A shallow level's depth isn't the hybrid's own, since the model takes its mass and permittivity from the study in r²SCAN."], "caution": "Some of these results are doubtful; see the notes after them.", "values": {"host_band_gap_eV": 0.37, "stable_charges": [0, -1], "transition_levels": [{"charges": "0/-1", "above_valence_band_eV": 0.0, "below_conduction_band_eV": 0.37, "kind": "shallow acceptor"}]}, "structure": {"cell": {"a": 6.009}, "sites": [["Pt", "4a", 0, 0, 0], ["As", "8c", 0.384, 0.384, 0.384]], "relaxed_in": "r²SCAN", "starting_structure": "a measured one from the Crystallography Open Database"}, "ground_state": {"method": "r²SCAN", "program": "our DFT code", "energy_above_hull_meV_per_atom": 0, "magnetic_order": "none"}, "notes_on_the_results": {"notes": ["VASP then ran DD-RSH-CAM on two of the defect's structures and on the perfect cell, with the atoms held. Those are the states that were stable in r²SCAN or might become so, and the hybrid hasn't tested any other charge. The valence-band top is the perfect cell's highest level, moved by r²SCAN's step from its k-point to the true top, and the gap of 0.4 eV is DD-RSH-CAM's by our DFT code. These values leave out spin–orbit coupling, which widens the ground state's gap by 0.02 eV. DD-RSH-CAM's share of exact exchange falls from 100% at short range to 4% at long range, which is the inverse of the crystal's electronic permittivity, and is half way between at 0.4 Å. Where a band edge is made of d levels whose shell isn't full, DD-RSH-CAM's gap can be far too wide: by 1 to 3 eV in the monoxides from MnO to NiO (Liu et al., 2020, J. Phys.: Condens. Matter 32, 015502). In our tests it is 0.7 eV too wide in TiO₂, whose shell is empty, and in LiCoO₂, whose cobalt has no moment, it is 6.5 eV where HSE06 gives 4.2.", "As the Fermi level rises through the gap, the defect's charge goes from 0 to −1. (0/−1) is shallow: no deeper state of its hole was found, and a hydrogen-like model with a calculated band mass of 0.22 free-electron masses binds it by under 0.01 eV. No positive state was found to be stable in the gap.", "Counting from the valence-band top, the study from r²SCAN's energies, in HSE06's gap of 0.6 eV, has (0/−1) shallow, under 0.01 eV from the valence-band top by a hydrogen-like model.", "At a charge of −1, it has 1 As at 2.55 Å and 3 Pt at 2.60 Å, where As had 1 As at 2.42 Å and 3 Pt at 2.51 Å.", "In DD-RSH-CAM some of the charge is in a band at a charge of 0, so that state is left out.", "These further numbers aren't settled. A state at a charge of 0 isn't counted, since some of the charge is in a band. If it is counted, then by DD-RSH-CAM's own states, at 0 and −1, (0/−1) lies 0.03 eV above the valence-band top. The energy of so spread a hole depends on the cell. At its one k-point, the perfect crystal's highest filled level lies 0.31 eV below the valence-band top, and the hole gains up to 0.09 eV by exchange with itself.", "The remaining notes are on the crystal's structure and ground state.", "In r²SCAN, a gap as narrow as this crystal's is often half the real one, or less."]}, "run_times": {"this_property": ["Our DFT code, r²SCAN DFPT permittivity and Born charges with their ground state (12 atoms, 5×5×5 k-mesh, further k-points of its own for the field's response): 91 s on 4 vCPUs (Intel Xeon 6975P-C).", "Our DFT code, RPA@r²SCAN dielectric matrix at one q-point with its ground state (12 atoms, 4 k-points, 905 empty bands, 150 eV screening cutoff): 16 s on 16 vCPUs (AMD EPYC).", "Our DFT code, DD-RSH-CAM single point (12 atoms, 5×5×5 k-mesh): 61 s on 16 vCPUs (AMD EPYC).", "Our DFT code, DD-RSH-CAM's screened stand-in single point with band energies (12 atoms, 5×5×5 k-mesh, bands at 3 k-points): 2.3 min on 16 vCPUs (AMD EPYC).", "Our DFT code, r²SCAN single point (12 atoms, 54 k-points): 7 s on 4 vCPUs (AMD EPYC).", "Our DFT code, HSE06 single point with band energies (12 atoms, 5×5×5 k-mesh, bands at 3 k-points): 2.0 min on 16 vCPUs (AMD EPYC).", "Our DFT code, r²SCAN single point with band energies (12 atoms, 5×5×5 k-mesh, bands at 4 k-points): 7 s on 4 vCPUs (AMD EPYC).", "Our DFT code, r²SCAN DFPT Γ-point phonons, permittivity and Born charges with their ground state (12 atoms, 5×5×5 k-mesh, further k-points of its own for the field's response): 61 s on 16 vCPUs (Intel Xeon).", "pydefect, finite-size charge corrections, 8 runs: 2 s each on 4 vCPUs (AMD EPYC), summing to 16 s.", "Its runs, timed or not, include those on the perfect crystal, and the semilocal search for the defect's structures."]}}